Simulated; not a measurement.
{"formula": "Sm2TbIn3Te6", "space_group": "C2/m", "property": "relaxed structure and formation energy", "method": {"name": "r²SCAN+rVV10", "program": "our DFT code"}, "notes": ["A learned potential took the relaxation's first steps, and DFT finished it. No distortion of lower symmetry was looked for, except any that an order of spins or orbitals brings, so the crystal may be unstable against one.", "The values with spin–orbit coupling rest on a further run, with no atom moved. All the others leave it out. In our tests on six compounds, our DFT code and VASP differed by 0.01 eV per atom on average in the coupling's effect on the formation energy. The coupling's change in the states at the Fermi level is from a coarse mesh of k-points, which in our tests left it up to 0.06 per eV per atom off.", "The hull is built from a list of measured and predicted phases of these elements, in the same method. Most of those were relaxed by a learned potential and then loosely by DFT, which in a few left the potential's cell as it was.", "A label such as In1 counts that element's sites, in the structure's order.", "Our list of phases has no other structure of this formula, so none was compared.", "Sm and Tb are calculated as trivalent, with their 4f electrons held in the core, so those moments and levels are left out. Their PAW files are pslibrary's, regenerated with an added f projector that was set by agreement with VASP.", "Holding 4f in the core leaves false steps in formation energy from one lanthanide to the next. The energy above the hull mostly cancels these steps. A frozen 4f shell overstates the lanthanides' contraction. In our r²SCAN tests against measured cells, insulators' volumes were typically 2% too large with Pr or Nd and 1 to 2% too small with Dy to Tm, against 0.5% too large with Y, La or Lu. Sm's empty 4f level may really lie below the conduction band, and narrow the gap.", "Its values with spin–orbit coupling are our DFT code's without it, plus the changes that VASP finds in r²SCAN, since our DFT code can't add it with our PAW files that hold 4f electrons in the core."], "caution": "Some of these results are doubtful; see the notes after them.", "values": {"formation_energy_eV_per_atom": -1.151, "energy_above_hull_meV_per_atom": 27, "band_gap_eV": 0.0, "states_at_fermi_level_per_eV_per_atom": 0.02, "unenhanced_sommerfeld_coefficient_mJ_per_K2_per_mol_of_atoms": 0.05, "density_g_per_cm3": 6.42, "volume_Å3_per_atom": 33.82, "magnetic_order_without_4f_moments": "none", "formation_energy_with_spin_orbit_eV_per_atom": -1.135, "band_gap_with_spin_orbit_eV": 0.0, "states_at_fermi_level_with_spin_orbit_per_eV_per_atom": 0.02, "dimensions_of_bonding": 3, "is_polar": false, "nearest_neighbours_Å": {"Tb–Te": 3.1, "Sm–Te": 3.13, "In–Te": 3.36}, "neighbours": {"Sm": "6 Te (4 at 3.13 and 2 at 3.14 Å) [SmTe₆ octahedron]", "Tb": "6 Te at 3.10 Å [TbTe₆ octahedron]", "In1": "6 Te (4 at 3.36 and 2 at 3.39 Å) [InTe₆ octahedron, angles 81 to 99°]", "In2": "6 Te (4 at 3.36 and 2 at 3.39 Å) [InTe₆ octahedron, angles 81 to 99°]", "Te1": "1 Tb at 3.10 Å, 2 Sm at 3.14 Å and 3 In (2 at 3.36 and 1 at 3.39 Å)", "Te2": "1 Tb at 3.10 Å, 2 Sm at 3.13 Å and 3 In (2 at 3.36 and 1 at 3.39 Å)"}, "lowest_mixture_of_other_formulas": [{"formula": "Sm2Te3", "space_group": "Pnma", "share_of_atoms": 0.417, "formation_energy_eV_per_atom": -1.72, "structure_is_from": "the Materials Project"}, {"formula": "In4Te3", "space_group": "Pnnm", "share_of_atoms": 0.292, "formation_energy_eV_per_atom": -0.377, "structure_is_from": "the Materials Project"}, {"formula": "Tb2Te3", "space_group": "Fddd", "share_of_atoms": 0.208, "formation_energy_eV_per_atom": -1.684, "structure_is_from": "the Materials Project"}, {"formula": "In", "share_of_atoms": 0.083}], "energy_above_that_mixture_meV_per_atom": 27}, "structure": {"cell": {"a": 7.644, "b": 13.236, "c": 8.417, "beta": 107.6}, "sites": [["Sm", "4g", 0, 0.3335, 0], ["Tb", "2a", 0, 0, 0], ["In", "2d", 0, 0.5, 0.5], ["In", "4h", 0, 0.1677, 0.5], ["Te", "4i", 0.2542, 0, 0.774], ["Te", "8j", 0.2396, 0.1648, 0.2246]], "relaxed_in": "r²SCAN+rVV10", "before_relaxation": {"source": "a calculated one from the Alexandria database", "space_group": "C2/m", "cell": {"a": 7.727, "b": 13.386, "c": 8.512, "beta": 107.62}, "sites": [["Sm", "4g", 0, 0.3335, 0], ["Tb", "2a", 0, 0, 0], ["In", "2d", 0, 0.5, 0.5], ["In", "4h", 0, 0.1678, 0.5], ["Te", "4i", 0.2549, 0, 0.7764], ["Te", "8j", 0.2389, 0.1648, 0.2224]]}}, "notes_on_the_results": {"notes": ["The states at the Fermi level are averaged over about 0.1 eV. Its bands overlap so little that this average may be what gives it most of them, so they and the Sommerfeld coefficient are only rough.", "Through its 6 Te, Sm shares edges with 3 Sm, 3 Tb and 6 In, and corners with 6 In. Through its 6 Te, Tb shares edges with 6 Sm and 6 In, and corners with 6 In. Through its 6 Te, each In shares edges with 4 Sm, 2 Tb and 6 In, and corners with 4 Sm and 2 Tb.", "The formation energy is relative to rhombohedral Sm, hcp Tb (taken without spin, though weak 5d moments would lower that metal by about 20 meV per atom in r²SCAN with 4f frozen), fcc In and trigonal Te.", "No lower state came from starting with parallel spins.", "It has no gap, as the valence and conduction bands overlap, by at least 0.09 eV.", "In VASP's r²SCAN it has no gap with spin–orbit coupling, as the valence and conduction bands overlap by at least 0.13 eV. Without it there is none, as they overlap by at least 0.09 eV. The two overlaps come from different k-points, so a change in them needn't all be the coupling's.", "Its bands, in r²SCAN+rVV10, touch or overlap only slightly, and that functional can close a real gap."], "on_the_method": {"known_error": "On compounds with a large volume per atom in our tests, it missed measured formation enthalpies by 0.06 eV per atom and volumes by 1.7% on average. Its competing phases and elements may have used any of our builds. Put on one zero, their energies agreed within 0.13 meV per atom in nine of ten, but about one magnetic run in fifty ended in another state."}}, "run_times": {"relaxation_and_ground_state": ["The learned potential PET-OMat, first guess at the structure, which DFT may not use (12 atoms): 8 s on 4 vCPUs (Intel Xeon).", "Our DFT code, r²SCAN+rVV10 single point (12 atoms, 3×3×3 k-mesh, spin-polarised): 19 s on 4 vCPUs (AMD EPYC).", "Our DFT code, r²SCAN+rVV10 single point, 4 runs (12 atoms): from 11 s to 16 s (both of those: 100 k-points, spin-polarised, light settings) on 16 vCPUs (Intel Xeon), summing to 53 s.", "Our DFT code, r²SCAN+rVV10 relaxation, 2 runs (12 atoms): 16 s (48 k-points, 6 steps) and 22 s (240 k-points, 2 steps) on 16 vCPUs (Intel Xeon).", "Our DFT code, r²SCAN+rVV10 single point with band energies, 2 runs (12 atoms, 63 k-points): 13 s (bands at 45 k-points) and 35 s (bands at 119 k-points) on 16 vCPUs (Intel Xeon)."]}}